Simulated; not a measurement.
{"material": "amorphous Al₅₉Si₄₁ oxide", "family": "silicate glasses and oxynitrides", "design": {"base": "Al", "second": "Si", "second_percent": 41, "third": null, "third_percent": 0, "fourth": null, "fourth_percent": 0, "nitrogen": 0}, "nominal_atomic_percent": {"Al": 21.81, "O": 63.03, "Si": 15.16}, "method": "One cell of this glass, which learned potentials quenched from the melt and DFT then relaxed. One cell's values scatter about the glass's. Springs kept the hot anions from pairing. So fast a quench leaves more disorder than a real glass has, and the composition may really crystallise or unmix. VASP then calculated the cells in r²SCAN+rVV10 at one k-point, without spin. A cell counts as relaxed if no force is over 0.15 eV/Å. A learned potential proposes how the ions follow a strain or a field, and directions in which it slides are pinned. That can leave one cell's modulus a fifth too high. The moduli are Voigt's averages, an upper bound. Neighbours are counted within 1.32 times the cation's usual distance to its three nearest anions, and their means are over the cations. The mean bond length averages each kind of bond's median. The formation energy is from the elements' crystals and molecules, whose runs had their own cutoff and k-meshes, with no correction. The electrons' responses are plain r²SCAN's. The spectrum is of independent electrons on a finer mesh, with the empty bands raised by HSE06's shift. Tauc's line is fitted where α is 30,000 to 200,000 per cm, and no gap is given where it ends well below the cells' lowest transitions. The index is at 633 nm, from ε∞ in a finite field, with that spectrum's dispersion.", "check_against_measurements": {"summary": "Against measurements on dense films and bulk glasses of oxides and oxynitrides, this method's mean error, and its root-mean-square error in a change, were: density 1% low and 5% (45 cases); Young's modulus 18% low and 21% (29 cases); index 1% high and 3% (34 cases); dielectric constant κ 3% low and 37% (76 cases); Tauc gap 13% low and 23% (31 cases, and 1 with no value). Over amorphous materials of all sorts, they were 1% high and 2% for 50 bond lengths, and 1% high and 13% for 53 coordination numbers. No formation energy or thermal conductivity was compared.", "properties": {"density": {"bar": "met", "least_change_taken_as_resolved": "12%"}, "Young's modulus": {"bar": "missed, with an error in a change of 21% (23% among films), against a bar of 11% and 64% for predicting no change", "least_change_taken_as_resolved": "26%"}, "refractive index": {"bar": "missed, with an error in a change of 4.1% among films, against a bar of 3.5% and 19% for predicting no change", "least_change_taken_as_resolved": "7%"}, "dielectric constant κ": {"bar": "missed, with an error in a change of 37% (45% among films), against a bar of 15% and 90% for predicting no change", "least_change_taken_as_resolved": "57%"}, "Tauc gap": {"bar": "missed, with an error in a change of 23%, against a bar of 9% and 39% for predicting no change", "least_change_taken_as_resolved": "26%"}, "mean bond length": {"bar": "missed, with an error in a change of 2.7% among films, against a bar of 2% and 22% for predicting no change", "least_change_taken_as_resolved": "4%"}, "mean coordination number": {"bar": "missed, with an error in a change of 13% (15% among films), against a bar of 10% and 69% for predicting no change", "least_change_taken_as_resolved": "17%"}}}, "atoms_in_the_cell": {"Al": 22, "O": 63, "Si": 15}, "density_g_per_cm3": 2.833, "youngs_modulus_gpa": 122.025, "mean_coordination": 4.351, "mean_bond_length_angstrom": 1.746, "formation_energy_ev_per_atom": -3.075, "bulk_modulus_gpa": 78.291, "shear_modulus_gpa": 49.194, "failures": [], "structure_from_the_learned_potential": {"cubic_cell_side_angstrom": 10.603, "positions_angstrom": {"Al": [[2.833, 8.942, 9.063], [7.992, 6.022, 2.904], [10.098, 9.935, 4.244], [7.973, 2.647, 7.454], [2.327, 0.723, 5.086], [0.724, 2.077, 3.195], [9.214, 1.389, 10.01], [4.925, 3.696, 1.074], [3.365, 9.316, 2.705], [7.57, 7.577, 10.593], [9.772, 4.36, 3.644], [3.076, 1.699, 2.059], [8.95, 10.275, 7.487], [5.456, 0.654, 1.424], [6.525, 2.608, 9.735], [6.585, 8.422, 2.741], [2.155, 7.409, 0.505], [1.241, 0.526, 8.279], [5.438, 0.932, 6.911], [7.121, 0.567, 3.914], [8.128, 2.971, 1.804], [9.472, 1.88, 5.206]], "O": [[1.808, 0.816, 6.736], [3.57, 6.407, 6.309], [4.741, 5.338, 1.616], [2.39, 3.251, 8.863], [0.194, 4.286, 8.016], [6.195, 0.114, 5.457], [2.478, 1.958, 3.712], [3.82, 0.037, 1.641], [0.248, 1.799, 9.199], [5.598, 10.251, 8.126], [6.568, 8.999, 10.34], [7.844, 4.667, 4.242], [2.885, 9.874, 4.239], [9.638, 6.263, 3.808], [4.131, 1.744, 5.986], [5.415, 3.78, 4.908], [0.571, 3.989, 0.044], [6.312, 2.128, 7.883], [2.835, 3.356, 1.226], [4.429, 3.965, 7.358], [8.292, 4.354, 7.271], [7.843, 9.133, 6.846], [9.27, 1.33, 6.975], [3.777, 5.49, 9.429], [3.572, 6.17, 3.746], [6.303, 6.539, 3.376], [1.926, 8.854, 1.58], [7.028, 2.299, 3.275], [6.122, 0.91, 10.398], [0.459, 0.846, 4.585], [9.12, 7.828, 9.761], [8.252, 2.651, 9.255], [3.723, 7.825, 10.237], [1.248, 7.964, 9.661], [7.807, 7.518, 1.752], [4.694, 8.077, 2.428], [7.362, 8.745, 4.274], [6.452, 10.283, 2.501], [1.864, 5.926, 1.241], [4.805, 2.185, 1.978], [10.255, 9.581, 2.591], [9.597, 2.544, 3.466], [9.916, 6.273, 6.473], [2.851, 4.149, 5.315], [1.256, 0.973, 1.765], [8.2, 0.045, 9.098], [0.81, 3.942, 2.726], [5.239, 7.237, 8.136], [10.491, 9.964, 0.083], [8.779, 4.631, 2.042], [1.324, 6.354, 4.89], [2.351, 10.509, 9.442], [10.36, 8.532, 5.192], [8.698, 0.323, 4.562], [7.667, 2.467, 5.627], [10.164, 3.783, 5.472], [4.823, 3.26, 9.872], [8.916, 1.618, 1.058], [10.496, 9.69, 8.191], [5.374, 8.28, 5.832], [6.271, 6.412, 10.293], [3.196, 8.695, 7.424], [6.714, 3.385, 0.761]], "Si": [[3.815, 3.988, 8.829], [4.165, 3.375, 5.871], [9.768, 4.697, 6.812], [6.936, 3.403, 4.536], [1.539, 4.355, 1.319], [0.685, 10.051, 1.506], [4.319, 7.696, 6.893], [0.806, 3.38, 9.177], [4.812, 6.402, 2.783], [4.867, 6.706, 9.601], [10.393, 8.752, 9.567], [6.587, 10.27, 9.399], [10.432, 6.947, 5.089], [6.739, 9.123, 5.695], [2.783, 5.759, 5.077]]}}, "structure_relaxed_by_dft": {"cubic_cell_side_angstrom": 10.584, "positions_angstrom": {"Al": [[2.848, 8.94, 9.046], [7.992, 6.02, 2.893], [10.079, 9.929, 4.241], [7.949, 2.639, 7.445], [2.324, 0.733, 5.083], [0.718, 2.076, 3.191], [9.199, 1.376, 9.996], [4.919, 3.689, 1.074], [3.351, 9.299, 2.701], [7.575, 7.544, 10.567], [9.756, 4.357, 3.639], [3.07, 1.7, 2.054], [8.942, 10.255, 7.469], [5.445, 0.653, 1.424], [6.51, 2.597, 9.723], [6.582, 8.406, 2.722], [2.161, 7.403, 0.506], [1.25, 0.54, 8.271], [5.423, 0.914, 6.897], [7.103, 0.569, 3.908], [8.121, 2.961, 1.804], [9.449, 1.887, 5.2]], "O": [[1.804, 0.862, 6.729], [3.558, 6.382, 6.312], [4.719, 5.327, 1.606], [2.382, 3.242, 8.856], [0.189, 4.282, 8.006], [6.185, 0.103, 5.445], [2.474, 1.957, 3.707], [3.81, 0.038, 1.643], [0.242, 1.792, 9.189], [5.578, 10.217, 8.113], [6.565, 8.965, 10.326], [7.825, 4.669, 4.233], [2.872, 9.863, 4.234], [9.622, 6.264, 3.801], [4.126, 1.727, 5.963], [5.389, 3.777, 4.884], [0.557, 3.985, 0.054], [6.294, 2.106, 7.875], [2.832, 3.353, 1.221], [4.419, 3.948, 7.341], [8.265, 4.346, 7.27], [7.837, 9.109, 6.834], [9.247, 1.334, 6.964], [3.762, 5.489, 9.404], [3.574, 6.153, 3.75], [6.299, 6.524, 3.351], [1.917, 8.846, 1.577], [7.015, 2.294, 3.27], [6.107, 0.899, 10.38], [0.453, 0.855, 4.581], [9.119, 7.802, 9.728], [8.234, 2.639, 9.244], [3.731, 7.82, 10.224], [1.269, 7.962, 9.638], [7.813, 7.504, 1.742], [4.681, 8.064, 2.422], [7.363, 8.715, 4.256], [6.441, 10.263, 2.498], [1.855, 5.925, 1.246], [4.798, 2.183, 1.984], [10.228, 9.573, 2.588], [9.572, 2.545, 3.461], [9.891, 6.271, 6.465], [2.823, 4.132, 5.31], [1.253, 0.981, 1.755], [8.19, 0.038, 9.081], [0.81, 3.939, 2.732], [5.243, 7.225, 8.122], [10.47, 9.948, 0.073], [8.768, 4.625, 2.037], [1.319, 6.342, 4.88], [2.369, 10.51, 9.426], [10.35, 8.533, 5.197], [8.677, 0.328, 4.561], [7.639, 2.467, 5.622], [10.134, 3.781, 5.463], [4.819, 3.259, 9.857], [8.909, 1.606, 1.063], [10.495, 9.685, 8.167], [5.368, 8.248, 5.808], [6.271, 6.381, 10.276], [3.192, 8.684, 7.403], [6.703, 3.368, 0.768]], "Si": [[3.806, 3.982, 8.813], [4.145, 3.361, 5.854], [9.739, 4.695, 6.808], [6.915, 3.405, 4.526], [1.536, 4.353, 1.321], [0.678, 10.04, 1.5], [4.315, 7.676, 6.88], [0.798, 3.375, 9.167], [4.801, 6.39, 2.776], [4.867, 6.694, 9.588], [10.388, 8.735, 9.537], [6.577, 10.239, 9.384], [10.414, 6.947, 5.084], [6.734, 9.089, 5.678], [2.774, 5.743, 5.075]]}}, "run_times": ["melt and quench on the learned potential PET-MAD-S 1.6 (with VASP's single points, to correct its pressure), 4 runs (100 atoms): 6,080 to 8,054 s each on 4 vCPUs (AMD EPYC).", "r²SCAN+rVV10 relaxation in VASP, 6 runs (100 to 103 atoms): 155 to 364 s each on 16 vCPUs (AMD EPYC).", "r²SCAN response to a field in VASP, 4 runs (100 to 103 atoms): 439 to 1,642 s each on 16 vCPUs (AMD EPYC, Intel Xeon).", "r²SCAN+rVV10 force constants in VASP, 4 runs (100 to 103 atoms): 349 to 525 s each on 16 vCPUs (AMD EPYC, Intel Xeon).", "r²SCAN+rVV10 elastic constants in VASP, 6 runs (100 to 103 atoms): 542 to 925 s each on 16 vCPUs (AMD EPYC).", "HSE06 levels in VASP, 4 runs (100 to 103 atoms): 79 to 111 s each on 16 vCPUs (AMD EPYC, Intel Xeon).", "r²SCAN optical spectrum in VASP, 4 runs (100 to 103 atoms): 299 to 485 s each on 16 vCPUs (AMD EPYC).", "melt and quench on the learned potential PET-MAD-S 1.6, 2 runs (100 to 103 atoms): 3,908 to 9,399 s each on 4 vCPUs (AMD EPYC, Intel Xeon)."]}